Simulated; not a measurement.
{"formula": "CrVO3", "space_group": "P-1", "property": "refractive index and optical absorption", "method": {"name": "r²SCAN+U by independent particles, moved to HSE06's gap, without excitons, local fields, phonons or spin–orbit coupling", "program": "dft", "known_error": "We have no test on magnets, and in our tests on 54 other crystals with direct gaps over 1.2 eV, it missed the refractive index measured below the gap by 3% on average."}, "notes": ["The onsets share the error of HSE06's gap. In our tests on 44 magnetic insulators of 3d metals, HSE06 missed the measured gap, mostly an edge of absorption, by 0.7 eV on average, and was usually too wide.", "The remaining notes are on the crystal's structure and ground state.", "In our tests on oxides, the gap in r²SCAN with a U missed measured ones by 0.5 eV on average, and was about as often too wide as too narrow.", "r²SCAN+U can choose the wrong magnetic order, or give one to a crystal that really has none."], "caution": "Some of these results are doubtful; see the notes after them.", "values": {"refractive_index_at_long_wavelengths": 2.33, "electronic_permittivity": 5.41, "refractive_index_at_589_nm": 2.46, "refractive_index_at_589_nm_by_polarisation": {"at 49° from b": 2.4, "at 39° from c": 2.47, "at 43° from a": 2.5}, "birefringence_at_long_wavelengths": 0.056, "birefringence_at_589_nm": 0.1, "abbe_number": null, "onset_of_direct_absorption_at_1_per_μm_eV": 2.63, "onset_above_band_gap_eV": 0.01, "onset_of_direct_absorption_at_10_per_μm_eV": 3.12, "direct_absorption_at_589_nm_per_μm": 0, "efficiency_of_an_ideal_solar_cell_0.5_μm_thick_by_direct_absorption_percent": 9.9}, "structure": {"cell": {"a": 4.99, "b": 5.409, "c": 8.652, "alpha": 74.49, "beta": 89.97, "gamma": 63.03}, "sites": [["Cr", "2i", 0.022, 0.458, 0.1757], ["Cr", "2i", 0.2287, 0.0402, 0.5765], ["V", "2i", 0.2742, 0.949, 0.9229], ["V", "2i", 0.476, 0.5522, 0.3256], ["O", "2i", 0.0251, 0.75, 0.2796], ["O", "2i", 0.0295, 0.7466, 0.9715], ["O", "2i", 0.0653, 0.7533, 0.6239], ["O", "2i", 0.4275, 0.2534, 0.8751], ["O", "2i", 0.4694, 0.2509, 0.2231], ["O", "2i", 0.4717, 0.2475, 0.5273]], "relaxed_in": "r²SCAN+U (U = 1 eV on Cr and 1 eV on V)", "starting_structure": "a calculated one from the Materials Project"}, "ground_state": {"method": "r²SCAN+U", "program": "dft", "energy_above_hull_meV_per_atom": 7, "magnetic_order": "antiferromagnetic"}, "notes_on_the_results": {"notes": ["Every transition is moved up by 1.52 eV, which makes the least direct gap 2.63 eV, as in HSE06. That is also its band gap.", "The transition across r²SCAN+U's least direct gap is weak: its Kane energy 2|p|²/m is 0.05 eV, as a mean over polarisations. No transition at that point up to 3.0 eV higher has a mean Kane energy of 1 eV.", "Some polarisation reaches 1 per μm at 2.63 eV, and at 2.97 eV all of them do, a spread of 0.34 eV. The first polarisation lies at 11° from a and the last at 30° from b, 86° apart.", "Up to 10 eV, the mean ε₂, smoothed by 0.1 eV, has peaks of 2.1 at 3.3 eV, 3.8 at 5.7 eV and 6.7 at 7.6 eV.", "The mean index rises by 0.1939 from 656 to 486 nm, for an Abbe number of 7.5, which doesn't count, since the crystal absorbs at or near those wavelengths.", "Sunlight (AM1.5G) offers 4.8 mA/cm² above the band gap of 2.63 eV, of which a film 500 nm thick on a mirror, with no reflection at its front, absorbs 4.6. With only the radiative loss of a perfect absorber with that gap, a film's efficiency would be 9.9%. That is as uncertain as the absorption near the edge.", "The shift exceeds the gap that it corrects, so the strength of the absorption near the edge is uncertain. Where that absorption is strong, the index is uncertain too, even at long wavelengths. In a magnet one shift for all transitions is crude, and those within an ion's own shell, which colour many such crystals, are missing."]}, "run_times": {"this_property": ["HSE06 single point with band energies (40 atoms, 24 k-points, bands at 4 k-points, spin-polarised): 3.2 min on 32 vCPUs (Intel Xeon).", "r²SCAN+U single point with independent-particle optics (40 atoms, 128 k-points, 357 bands, k·p interpolation between the k-points, spin-polarised): 4.9 min on 16 vCPUs (Intel Xeon).", "r²SCAN+U single point with independent-particle optics (40 atoms, 128 k-points, 1 k-point for the optics, 128 empty bands, spin-polarised): 6.8 min on 16 vCPUs (Intel Xeon).", "Together these used 4.8 vCPU-hours."]}}